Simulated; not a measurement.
{"formula": "PtSb", "space_group": "P6_3/mmc", "property": "electron–phonon coupling and superconductivity", "method": {"name": "Harmonic phonons and their coupling to the electrons by linear response in PBEsol, with spin–orbit coupling, and then the isotropic Eliashberg equations, with an assumed μ* of 0.13, the conventional value (arXiv:cond-mat/9604124), which we take at the phonons' root mean square energy", "program": "dft", "known_error": "In our tests on 11 heavy superconductors it gave 0.4 to 3.4 times the measured transition temperatures, and typically 0.8 times."}, "notes": ["The mesh of phonons stands for a supercell 13 Å wide. The electrons' smearing of 0.4 eV, with which the phonons were calculated, can hide a weak charge-density wave. For the sums over the Fermi surface, the phonons and their coupling were interpolated onto a much denser mesh.", "Our own script gets the gap at 0 K, which is Δ and not 2Δ, from the isotropic transition by Mitrović's fit, the coherence length from that gap, and the penetration depth from λ and the plasma energy, as means over directions for a crystal without defects.", "It's in PBEsol since we don't run r²SCAN's linear response with spin–orbit coupling."], "caution": "Some of these results are doubtful; see the notes after them.", "structure": {"cell": {"a": 4.179, "c": 5.528}, "sites": [["Pt", "2a", 0, 0, 0], ["Sb", "2c", "1/3", "2/3", 0.25]], "relaxed_in": "r²SCAN", "starting_structure": "a measured one from the Crystallography Open Database"}, "values": {"electron_phonon_coupling_lambda": 0.62, "lambda_by_the_element_that_moves": {"Pt": 0.42, "Sb": 0.2}, "three_lowest_branches_share_of_lambda_percent": 55, "most_strongly_coupled_share_of_the_zone_that_gives_half_of_lambda_percent": 42, "superconducting_temperature_K": 1.5, "superconducting_temperature_at_other_mu_star_K": {"0.10": 2.2, "0.16": 1.0}, "superconducting_temperature_anisotropic_K": 1.8, "superconducting_temperature_by_mcmillans_formula_K": 1.7, "superconducting_temperature_by_allen_and_dynes_formula_K": 1.8, "superconducting_gap_meV": 0.24, "gap_spread_percent": 77, "london_penetration_depth_nm": 41, "coherence_length_nm": 420, "sommerfeld_coefficient_with_phonon_enhancement_mJ_per_K2_per_mol_of_formula_units": 3.6, "states_of_both_spins_at_fermi_level_per_eV_per_atom": 0.47, "plasma_energy_eV": 6.1, "root_mean_square_fermi_speed_1e6_m_per_s": 0.78, "coupling_weighted_logarithmic_mean_phonon_energy_meV": 8.2, "coupling_weighted_root_mean_square_phonon_energy_meV": 10, "lambda_times_mean_square_phonon_energy_meV2": 66, "phonon_energy_below_which_half_of_lambda_lies_meV": 7.1, "highest_phonon_energy_meV": 25}, "measured": ["Measured: superconducting temperature 2.1 K (B8_1)."], "ground_state": {"method": "r²SCAN", "program": "dft", "energy_above_hull_meV_per_atom": 12, "magnetic_order": "none"}, "notes_on_the_results": {"notes": ["The values aren't for the structure given, but for the one to which it relaxes again in PBEsol without spin–orbit coupling, where its volume is 1.5% smaller.", "The anisotropic transition temperature is from equations that let the gap vary over the Fermi surface, and follow the density of states away from the Fermi level. At a quarter of that temperature, the middle 90% of the states at the Fermi level have gaps of 0.18 to 0.38 meV, a spread of 77% of their mean.", "With an eighth of the points on the mesh for the Fermi surface, λ comes out 2% lower, and the transition 0.1 K lower. The full mesh's density of states is within 3% of the converged one. The phonons' own mesh wasn't refined. The phonons were calculated directly at none of the wavevectors that would double the primitive cell, so an instability there could be missed."]}, "run_times": {"this_property": ["PBEsol single point (4 atoms, 144 k-points): 4 s on 4 vCPUs (Intel Xeon).", "PBEsol relaxation, 2 runs (4 atoms): 9 s (567 k-points, 5 steps) and 18 s (3,072 k-points, 4 steps) on 4 vCPUs (Intel Xeon).", "PBEsol+SOC DFPT electron–phonon coupling with its ground state, Boltzmann resistivity and Eliashberg equations (4 atoms, 9×9×9 k-mesh, 3×3×3 q-mesh, 20×20×20 fine k- and q-mesh): 22 min on 60 vCPUs (Intel Xeon).", "Together these used 23 vCPU-hours."]}}